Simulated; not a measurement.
{"formula": "BaSrNiWO6", "space_group": "F-43m", "property": "phonon spectrum", "method": {"name": "harmonic phonons by finite displacements in r²SCAN+U", "program": "The DFT code for the forces and phonopy 4.13 for the interpolation, with our own scripts for the force constants and sums", "known_error": "In our tests of r²SCAN on magnetic insulators, mostly with a U, the highest optical frequency at Γ, without any longitudinal shift, was typically 1% from the measured one and at worst 35% (17 crystals), and the entropy, which lacks the spins' part, up to 22% too low (4)."}, "notes": ["The force constants are from frozen waves at 4 distinct wavevectors, on a superlattice that is at least 11 Å across.", "Its magnetic state has less symmetry than its space group, as has any distortion that comes with it, which can split modes, and where it makes two kinds of one named point, the softer is listed.", "The LO–TO splitting is from Born charges and ε∞ found by perturbation theory with PBEsol+U, on the crystal as relaxed in PBEsol+U, with a U of 6.2 eV on Ni and 6.2 eV on W, so the longitudinal modes and the highest frequency are less sure than the rest.", "The sums over the modes are given whether or not the crystal survives to each temperature, and leave out anharmonicity, thermal expansion and the spins' part.", "An instability between the calculated wavevectors could be missed, as could a weak one to a uniform strain.", "The Debye temperature is that of a Debye spectrum with the same mean frequency, and can lie far from the usual one, which rests on the sound waves.", "The dispersion's lines are in the reciprocal axes of the conventional cell, and run from Γ up to the wave that doubles the primitive cell. A point with * is interpolated, which is least sure for the lowest branches, and can make a real mode imaginary. At ζ = 0 the longitudinal modes have their shift for that direction. The moments make some equivalent directions unlike. Each line is only one of those, and its indices don't say which.", "The values leave out spin–orbit coupling.", "The remaining notes are on the crystal's structure and ground state.", "In our tests on oxides of divalent Mn or Ni, the gap in r²SCAN with a U was mostly too narrow, by up to 1.8 eV.", "r²SCAN+U can choose the wrong magnetic order, or give one to a crystal that really has none."], "caution": "Some of these results are doubtful; see the notes after them.", "structure": {"cell": {"a": 7.997}, "sites": [["Ba", "4a", 0, 0, 0], ["Sr", "4b", 0.5, 0.5, 0.5], ["Ni", "4c", 0.25, 0.25, 0.25], ["W", "4d", 0.75, 0.75, 0.75], ["O", "24g", 0.5098, 0.25, 0.25]], "relaxed_in": "r²SCAN+U (U = 2.4 eV on Ni and 3 eV on W)", "starting_structure": "a calculated one from the Materials Project"}, "values": {"has_imaginary_modes": null, "highest_frequency_cm-1": 842, "optical_frequencies_at_gamma_cm-1": [2, 2, 6, 103, 103, 103, 140, 140, 140, 240, 240, 240, 276, 276, 276, 310, 311, 311, 438, 438, 438, 603, 603, 604, 604, 604, 842], "frequencies_at_zone_boundary_cm-1": {"L": [73, 73, 90, 95, 95, 127, 132, 144, 144, 155, 155, 171, 230, 238, 238, 247, 296, 296, 348, 348, 419, 419, 429, 472, 555, 555, 639, 639, 765, 826], "X": [76, 78, 78, 94, 94, 94, 134, 134, 146, 161, 205, 205, 209, 232, 233, 298, 299, 306, 365, 365, 398, 398, 436, 475, 594, 594, 605, 607, 744, 820]}, "dispersion_cm-1": {"(ζ, 0, 0)": {"ζ = 0": [0, 0, 0, 2, 2, 6, 103, 103, 118, 140, 140, 152, 240, 240, 251, 276, 276, 276, 310, 311, 420, 438, 438, 451, 603, 603, 604, 604, 728, 842], "ζ = 1/2*": [51, 65, 65, 96, 96, 106, 111, 135, 135, 141, 141, 165, 218, 241, 241, 287, 288, 291, 327, 327, 426, 426, 429, 463, 596, 600, 600, 606, 744, 834], "ζ = 1": [76, 78, 78, 94, 94, 94, 134, 134, 146, 161, 205, 205, 209, 232, 233, 298, 299, 306, 365, 365, 398, 398, 436, 475, 594, 594, 605, 607, 744, 820]}, "(ζ, ζ, 0)": {"ζ = 0": [0, 0, 0, 2, 2, 6, 103, 103, 118, 140, 140, 152, 240, 240, 251, 276, 276, 276, 310, 311, 420, 438, 438, 451, 603, 603, 604, 604, 728, 842], "ζ = 1/2*": [70, 81, 90, 97, 101, 125, 126, 136, 140, 156, 163, 164, 223, 230, 244, 264, 298, 322, 334, 340, 406, 423, 439, 467, 553, 599, 601, 638, 757, 827], "ζ = 1": [76, 78, 78, 94, 94, 94, 134, 134, 146, 161, 205, 205, 209, 232, 233, 298, 299, 306, 365, 365, 398, 398, 436, 475, 594, 594, 605, 607, 744, 820]}, "(ζ, ζ, ζ)": {"ζ = 0": [0, 0, 0, 2, 2, 6, 103, 103, 118, 140, 140, 152, 240, 240, 251, 276, 276, 276, 310, 311, 420, 438, 438, 451, 603, 603, 604, 604, 728, 842], "ζ = 1/4*": [50, 50, 88, 99, 99, 103, 105, 109, 109, 143, 143, 146, 239, 239, 245, 264, 291, 291, 322, 322, 424, 431, 431, 462, 573, 573, 628, 628, 744, 837], "ζ = 1/2": [73, 73, 90, 95, 95, 127, 132, 144, 144, 155, 155, 171, 230, 238, 238, 247, 296, 296, 348, 348, 419, 419, 429, 472, 555, 555, 639, 639, 765, 826]}}, "density_of_states": {"bin_width_cm-1": 50, "percent_of_modes": [1, 16, 15, 8, 10, 6, 9, 3, 9, 3, 0, 7, 7, 0, 1, 2, 3]}, "mean_frequency_cm-1": 313, "mean_frequency_by_element_cm-1": {"Ba": 122, "Sr": 103, "Ni": 218, "W": 199, "O": 415}, "debye_temperature_of_the_mean_frequency_K": 601, "widest_gap_cm-1": 89, "branch_groups": [{"branches": 20, "range_cm-1": [0, 369], "kinetic_energy_percent": {"O": 42, "Ba": 15, "Sr": 15, "Ni": 15, "W": 14}}, {"branches": 3, "range_cm-1": [389, 444], "kinetic_energy_percent": {"O": 95}}, {"branches": 1, "range_cm-1": [451, 475], "kinetic_energy_percent": {"O": 96}}, {"branches": 4, "range_cm-1": [553, 639], "kinetic_energy_percent": {"O": 97}}, {"branches": 1, "range_cm-1": [728, 765], "kinetic_energy_percent": {"O": 95}}, {"branches": 1, "range_cm-1": [818, 842], "kinetic_energy_percent": {"O": 100}}], "zero_point_energy_meV_per_atom": 58.2, "vibrational_free_energy_meV_per_atom": {"50 K": 58, "100 K": 56, "200 K": 43, "298 K": 23, "600 K": -78, "1000 K": -267}, "vibrational_entropy_J_per_K_mol_atoms": {"50 K": 2.1, "100 K": 7.1, "200 K": 16.4, "298 K": 23.7, "600 K": 39.1, "1000 K": 51.3}, "isochoric_heat_capacity_J_per_K_mol_atoms": {"50 K": 4.5, "100 K": 10.1, "200 K": 16.7, "298 K": 20.0, "600 K": 23.4, "1000 K": 24.4}, "isochoric_specific_heat_at_298_K_J_per_g_K": 0.355, "mean_on_site_force_constant_N_per_m": {"Ba": 138, "Sr": 68, "Ni": 177, "W": 637, "O": 202}, "rms_displacement_along_one_axis_at_298_K_Å": null, "rms_displacement_along_one_axis_at_0_K_Å": null}, "ground_state": {"method": "r²SCAN+U", "program": "dft", "energy_above_hull_meV_per_atom": 11, "magnetic_order": "antiferromagnetic"}, "notes_on_the_results": {"notes": ["The mode of 2 cm⁻¹ at Γ is within the calculation's noise of zero, and so might be imaginary.", "The optical frequencies at Γ are without the shift of the longitudinal modes, which takes none above the highest.", "The zone's boundary is listed only where a wave doubles the cell. The softest mode there has 32% of its kinetic energy on Sr, 29% on W, 27% on Ba and 12% on O, and moves the atoms mostly across the wavevector. Sr moves furthest.", "A mode at Γ or on the zone's boundary is too soft, beside the calculation's noise, to be sure of its frequency or that it's real, so the displacements are unsettled and may be far off, and the sums at 50 to 200 K are less sure than the rest.", "The forces are those of its calculated antiferromagnetic order at 0 K."]}, "run_times": {"this_property": ["r²SCAN+U single point (20 atoms, 32 k-points, spin-polarised): 26 s on 4 vCPUs (AMD EPYC).", "r²SCAN+U single point, 60 runs (spin-polarised): from 11 s (20 atoms, 32 k-points) to 34 s (40 atoms, 16 k-points) on 16 vCPUs (AMD EPYC), summing to 22 min.", "PBEsol+U single point, 2 runs (20 atoms, spin-polarised): 13 s (32 k-points) and 45 s (196 k-points) on 4 vCPUs.", "PBEsol+U relaxation (20 atoms, 32 k-points, spin-polarised, 5 steps): 16 s on 4 vCPUs (Intel Xeon 6975P-C).", "PBEsol+U single point with band energies (20 atoms, 196 k-points, bands at 47 k-points, spin-polarised): 22 s on 16 vCPUs (AMD EPYC).", "PBEsol+U single point with band energies, 2 runs (20 atoms, 196 k-points, spin-polarised): 96 s (bands at 19 k-points) and 2.2 min (bands at 21 k-points) on 4 vCPUs (Intel Xeon).", "PBEsol+U DFPT permittivity and Born charges with their ground state (20 atoms, 32 k-points, 144-point k-mesh for the field's response in a reduced basis, spin-polarised): 87 s on one H100 GPU.", "phonopy, phonon spectrum and thermal properties from given force constants (10 atoms): 6 s on 4 vCPUs (AMD EPYC).", "phonopy, phonon density of states from given force constants (10 atoms): 3 s on 4 vCPUs (AMD EPYC).", "phonopy, phonon dispersion from given force constants (10 atoms): 2 s on 4 vCPUs (AMD EPYC).", "Together these used 6.3 vCPU-hours and 87 s of an H100."]}}